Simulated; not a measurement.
{"formula": "La2Pd2Si", "space_group": "Immm", "property": "Bader charges", "method": {"name": "r²SCAN, with Bader's analysis of the density", "program": "our DFT code", "known_error": "In our tests on over 100 crystals, our DFT code's and VASP's mean charges of an element differed by 0.01 e in the median, and by about 0.3 e at most, in perchlorates, where our DFT code's match a calculation with all the electrons."}, "notes": ["A Bader charge is not an oxidation state: in a salt it's usually smaller, and in an alloy it also counts how the atoms share the space.", "Our own script averages the atoms' charges, and gives any maximum of the density on a bond between two like atoms of a non-metal or metalloid to those atoms.", "Electrons between the atoms, as in an electride, count as an atom's unless the density has a maximum there."], "values": {"mean_charges_e": {"La": 1.41, "Pd": -0.99, "Si": -0.83}, "mean_basin_volumes_Å3": {"La": 22.1, "Pd": 21.8, "Si": 23.7}}, "structure": {"cell": {"a": 4.529, "b": 5.674, "c": 8.678}, "sites": [["La", "4i", 0, 0, 0.3006], ["Pd", "4g", 0, 0.2543, 0], ["Si", "2b", 0, 0.5, 0.5]], "relaxed_in": "r²SCAN", "starting_structure": "a calculated one from the Alexandria database"}, "ground_state": {"method": "r²SCAN", "program": "our DFT code", "energy_above_hull_meV_per_atom": 62, "magnetic_order": "none"}, "run_times": {"this_property": ["Our DFT code, r²SCAN single point with Bader charges (5 atoms, 864 k-points): 21 s on 4 vCPUs (AMD EPYC)."]}}